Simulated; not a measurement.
{"formula": "MgSiO3", "space_group": "Pnma", "property": "band gap under pressure", "method": {"name": "r²SCAN, from cells of slightly less and more volume with the shape and atoms relaxed, at 0 K", "program": "dft", "known_error": "In our tests of r²SCAN on nine mostly stiff crystals without moments, the gap's dE/d ln V was on average 1.0 eV from the measured one and its dE/dP 7 meV per GPa, though a soft crystal's error per GPa can be many times that."}, "notes": ["The remaining notes are on the crystal's structure and ground state.", "The measured crystal that matches it was made under high pressure, and may be only metastable at normal pressure.", "A real form can lie above another if it is made at high pressure or temperature. DFT can also misrank two forms, as r²SCAN puts rutile above anatase, and hcp Co above bcc.", "The gap in r²SCAN is typically 20 to 30% too narrow, by our tests."], "structure": {"cell": {"a": 4.933, "b": 6.899, "c": 4.774}, "sites": [["Mg", "4c", 0.0576, 0.25, 0.4849], ["Si", "4a", 0, 0, 0], ["O", "4c", 0.466, 0.25, 0.6034], ["O", "8d", 0.2015, 0.5534, 0.6965]], "relaxed_in": "r²SCAN", "starting_structure": "a measured one from the Crystallography Open Database"}, "values": {"gap_slope_with_pressure_meV_per_GPa": 62.7, "gap_slope_with_log_volume_eV": -16.1, "least_direct_gap_slope_with_log_volume_eV": -17.2, "hydrostatic_bulk_modulus_GPa": 257}, "measured": ["The measured bulk modulus is 253 GPa, at room temperature, by Brillouin scattering, on a single crystal (quoted by Fukui et al., Scientific Reports, 2016).", "Crystals usually soften as they warm, so a modulus that is measured at room temperature tends to lie below the true one at 0 K.", "Measured: bulk modulus 261 GPa (perovskite, powder, 300 K, Birch-Murnaghan fit to XRD P-V-T data).", "Measured: bulk modulus 245 GPa (perovskite, single crystal, 295 K, aggregate value from single-crystal moduli, Brillouin scattering)."], "ground_state": {"method": "r²SCAN", "program": "dft", "energy_above_hull_meV_per_atom": 201, "band_gap_eV": 6.88, "magnetic_order": "none"}, "notes_on_the_results": {"notes": ["With 2% less and more volume (steps of 0.02 in ln V), and the shape and atoms relaxed, the pressure changes by +5.34 and −4.92 GPa, which is a bulk modulus of 257 GPa. Each 1% of volume changes a by 0.29%, b by 0.36% and c by 0.35%.", "The r²SCAN gap changes by +325 meV when squeezed and by −319 meV when stretched, so dE/d ln V is −16.08 eV and dE/dP is 62.7 meV per GPa.", "The least direct gap changes by +348 meV when squeezed and by −341 meV when stretched, so its dE/d ln V is −17.23 eV and its dE/dP is 67.2 meV per GPa.", "The remaining notes are on the crystal's structure and ground state.", "The crystal lies 201 meV per atom above another structure of this formula, a measured one (COD 1548551) in space group P2_1/c."]}, "run_times": {"this_property": ["r²SCAN relaxation in a fixed cell, 6 runs (20 atoms, 240 k-points): from 7 s (2 steps) to 18 s (4 steps) on 16 vCPUs, summing to 75 s.", "r²SCAN single point with band energies, 3 runs (20 atoms, 72 k-points, bands at 59 k-points): 6 s each on 16 vCPUs (AMD EPYC), summing to 18 s.", "Together these used 25 vCPU-minutes."]}}